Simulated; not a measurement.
{"formula": "CuNb2O6", "space_group": "Pbcn", "property": "band gap", "method": {"name": "HSE06, without phonons or spin–orbit coupling", "program": "dft", "known_error": "In our tests on nine magnetic oxides of copper, HSE06's gap was always wider than the measured one, by 1.4 eV on average."}, "notes": ["HSE06's band edges were sought on its k-mesh, at points where the ground state's bands lie at or near their edges, and where its own levels pointed to a narrower gap. So a place that symmetry doesn't fix is usually taken from those bands, and is only rough.", "Excitations within a partly filled d shell can absorb light far below this gap.", "Coordinates of k are in the reciprocal axes of the conventional cell.", "The remaining notes are on the crystal's structure and ground state.", "r²SCAN can choose the wrong magnetic order, or give one to a crystal that really has none."], "structure": {"cell": {"a": 14.133, "b": 5.605, "c": 5.138}, "sites": [["Cu", "4c", 0, 0.1694, 0.25], ["Nb", "8d", 0.1594, 0.3151, 0.7106], ["O", "8d", 0.0843, 0.09, 0.8449], ["O", "8d", 0.0919, 0.399, 0.3918], ["O", "8d", 0.2408, 0.3687, 0.0366]], "relaxed_in": "r²SCAN", "starting_structure": "a measured one from the Crystallography Open Database"}, "values": {"band_gap_eV": 3.79, "gap_type": "indirect", "valence_top_at": "near k = (0.5, 0.5, 0.17)", "conduction_bottom_at": "zone-boundary point k = (0, 0, 0.5)", "least_direct_gap_eV": 3.92, "least_direct_gap_at": "zone-boundary point k = (0, 0, 0.5)", "sizes_of_the_largest_moments_within_atomic_spheres_μB": {"Cu": 0.77}}, "measured": ["Measured on CuNb2O6 (phase not stated): band gap 1.9 eV (powder, p-type, solution combustion synthesis, calcined at 600 C).", "Measured on CuNb2O6 (phase not stated): band gap 1.9 eV."], "ground_state": {"method": "r²SCAN", "program": "dft", "energy_above_hull_meV_per_atom": 6, "band_gap_eV": 1.41, "magnetic_order": "antiferromagnetic"}, "run_times": {"this_property": ["HSE06 single point with band energies (36 atoms, 18 k-points, bands at 2 k-points, spin-polarised): 12 min on 16 vCPUs (AMD EPYC)."]}}